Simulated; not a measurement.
{"formula": "LuAsSe", "space_group": "Pnma", "property": "Bader charges", "method": {"name": "r²SCAN, with Bader's analysis of the density", "program": "our DFT code", "known_error": "In our tests on over 100 crystals, our DFT code's and VASP's mean charges of an element differed by 0.01 e in the median, and by about 0.3 e at most, in perchlorates, where our DFT code's match a calculation with all the electrons."}, "notes": ["A Bader charge is not an oxidation state: in a salt it's usually smaller, and in an alloy it also counts how the atoms share the space.", "Our own script averages the atoms' charges, and gives any maximum of the density on a bond between two like atoms of a non-metal or metalloid to those atoms.", "Electrons between the atoms, as in an electride, count as an atom's unless the density has a maximum there."], "caution": "The crystal's structure or ground state is in some doubt; see the notes after the results.", "structure": {"cell": {"a": 17.185, "b": 3.837, "c": 3.863}, "sites": [["Lu", "4c", 0.1394, 0.25, 0.2355], ["As", "4c", 0.0014, 0.25, 0.719], ["Se", "4c", 0.312, 0.25, 0.2379]], "relaxed_in": "r²SCAN", "starting_structure": "a calculated one from the Materials Project"}, "values": {"mean_charges_e": {"Lu": 1.85, "As": -0.58, "Se": -1.27}, "mean_basin_volumes_Å3": {"Lu": 14.1, "As": 22.5, "Se": 27.1}}, "ground_state": {"method": "r²SCAN", "program": "our DFT code", "energy_above_hull_meV_per_atom": 10, "magnetic_order": "none"}, "notes_on_the_results": {"notes": ["The remaining notes are on the crystal's structure and ground state.", "The ground state's bands, in r²SCAN, touch or overlap only slightly, and that functional can close a real gap."]}, "run_times": {"this_property": ["Our DFT code, r²SCAN single point with Bader charges (12 atoms, 160 k-points): 36 s on 4 vCPUs (AMD EPYC)."]}}